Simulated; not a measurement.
{"formula": "In2Se3", "space_group": "Imm2", "property": "point defect", "of": {"defect": "F on Se's site", "site": ["Se", "2a", 0, 0, 0.2767]}, "method": {"name": "DD-RSH-CAM supercell at one k-point, with the atoms held where r²SCAN+rVV10 left them after a search in PBEsol, and corrected for its size", "program": "VASP 6.6.1, with our DFT code for the band gap and the permittivities, and pydefect 0.10.1 for the correction", "known_error": "Seventeen donors' levels were 0.19 eV from measured ones on average, but the six deeper than 0.1 eV were 0.4 off and the worst 1.7."}, "notes": ["Charges from +1 to −1 were calculated, in a supercell of 50 atoms whose images lie 12.3 Å apart. There, at one mean-value k-point, away from Γ, VASP relaxed eleven defect structures with PBEsol, and then, with r²SCAN+rVV10, the best at each charge that the defect held. A relaxation stops, often at its first step in the second functional, once it is predicted to gain under 4 meV more in the first or 8 meV in the second, and that gain is counted. One that runs out of steps may have up to 50 meV left. The size correction (after Kumagai and Oba) uses a static permittivity of 9.5 to 16.2 by axis. Of two sites it is on the one that is lowest at a charge of +1, by 0.85 eV in PBEsol. Its other charges were started only there, and on another site its levels may differ.", "VASP then ran DD-RSH-CAM on four of the defect's structures and on the perfect cell, with the atoms held. Those are the states that were stable in r²SCAN or might become so, and the hybrid hasn't tested any other charge. The valence-band top is the perfect cell's highest level, moved by r²SCAN's step from its k-point to the true top, and the gap of 1.5 eV is DD-RSH-CAM's by our DFT code. DD-RSH-CAM's share of exact exchange falls from 100% at short range to 14% at long range, which is the inverse of the crystal's electronic permittivity, and is half way between at 0.4 Å.", "Only the nearest neighbours are listed, so longer bonds may be left out."], "caution": "Some of these results are doubtful; see the notes after them.", "structure": {"cell": {"a": 4.084, "b": 12.31, "c": 5.777}, "sites": [["In", "4d", 0, 0.1584, 0], ["Se", "2a", 0, 0, 0.2767], ["Se", "4d", 0, 0.3473, 0.2102]], "relaxed_in": "r²SCAN+rVV10", "starting_structure": "a guess, made by putting other elements into another crystal's structure, and relaxing or resizing it with learned potentials"}, "values": {"host_band_gap_eV": 1.45, "stable_charges": [1, -1], "further_charges_may_be_stable": true, "transition_levels": [{"charges": "+1/-1", "above_valence_band_eV": 1.43, "below_conduction_band_eV": 0.02}]}, "ground_state": {"method": "r²SCAN+rVV10", "program": "our DFT code", "energy_above_hull_meV_per_atom": 14, "magnetic_order": "none"}, "notes_on_the_results": {"notes": ["As the Fermi level rises through the gap, the defect's charge goes from +1 to −1. (+1/−1) lies 1.43 eV above the valence-band top and 0.02 eV below the conduction-band bottom. It takes more than one electron at once, but there the charge 0 lies 0.01 eV higher by a hydrogen-like estimate, so near that a negative U isn't shown.", "Counting from the valence-band top, the study from r²SCAN+rVV10's energies, in HSE06's gap of 1.1 eV, has (+1/0) at 1.08 eV; (0/−1) at 1.10 eV. That puts (+1/0) 0.05 eV and (0/−1) 0.03 eV below HSE06's conduction-band bottom. That study's energy at a charge of 0 isn't plain r²SCAN's, whose self-interaction tends to spread a carrier. The trapped electron's energy is taken from its orbital, as calculated in the same structure without that carrier. Not all of that study's levels are settled.", "At a charge of +1, it has 2 In at 2.14 Å, where Se had 2 In at 2.52 Å, and lies 1.1 Å off the site. At a charge of −1, it has 2 In at 2.03 to 2.45 Å, where Se had 2 In at 2.52 Å, and lies 1.0 Å off the site, and one In atom has moved 0.9 Å towards the defect's site.", "A charge of 0 came out stable in r²SCAN, and here its energy is only an estimate, so the level that skips it may be false.", "The level (+1/−1) lies so near the conduction-band bottom that the charge −1 may not be stable.", "The remaining notes are on the crystal's structure and ground state.", "The crystal lies 14 meV per atom above another structure of this formula, one built by analogy with a form of In₂S₃, in space group I4_1/amd.", "Another structure of this formula, a measured one (COD 2106380) in space group P6_1, lies 10 meV per atom below the crystal.", "At its size, the gap in r²SCAN+rVV10 is typically 20 to 40% too narrow, by our tests, and can be under half the real one."]}, "run_times": {"this_property": ["Our DFT code, r²SCAN DFPT permittivity and Born charges with their ground state (5 atoms, 243 k-points, further k-points of its own for the field's response): 41 s on 16 vCPUs (AMD EPYC).", "Our DFT code, RPA@r²SCAN dielectric matrix at one q-point with its ground state (5 atoms, 9 k-points, 1,303 empty bands, 150 eV screening cutoff): 47 s on 16 vCPUs (Intel Xeon).", "Our DFT code, DD-RSH-CAM single point (5 atoms, 135 k-points): 85 s on 16 vCPUs (Intel Xeon).", "Our DFT code, DD-RSH-CAM's screened stand-in single point with band energies (5 atoms, 135 k-points, bands at 1 k-point): 67 s on 16 vCPUs (Intel Xeon).", "Our DFT code, r²SCAN single point, 2 runs (5 atoms): 4 s (64 k-points) and 12 s (243 k-points) on 4 vCPUs.", "Our DFT code, r²SCAN single point with band energies, 2 runs (5 atoms, 144 k-points): 8 s (bands at 8 k-points) and 21 s (bands at 163 k-points) on 4 vCPUs.", "Our DFT code, HSE06 single point with band energies (5 atoms, 135 k-points, bands at 1 k-point): 65 s on 16 vCPUs (Intel Xeon).", "Our DFT code, r²SCAN single point with band energies (5 atoms, 135 k-points, bands at 4 k-points): 9 s on 4 vCPUs (Intel Xeon).", "Our DFT code, r²SCAN DFPT Γ-point phonons, permittivity and Born charges with their ground state (5 atoms, 243 k-points, further k-points of its own for the field's response): 67 s on 16 vCPUs (Intel Xeon).", "pydefect, finite-size charge corrections, 16 runs: 2 to 5 s each on 4 vCPUs, summing to 40 s.", "Its runs, timed or not, include those on the perfect crystal, and the semilocal search for the defect's structures."]}}